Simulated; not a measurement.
{"formula": "BaZn2", "space_group": "C2/c", "property": "orbital make-up of the electronic states", "method": {"name": "r²SCAN, with Löwdin's projections of the states", "program": "our DFT code", "known_error": "In our tests on 61 crystals, our DFT code and VASP agreed within 0.05 eV on a centre and 1 point on a share nine times in ten, but another choice of orbitals often changes a share by 10 to 60% of itself, and typically moves a centre by 0.1 eV, or by 0.3 for an early metal's d and 0.7 for a metal's p."}, "notes": ["Our DFT code projects the states on free atoms' orbitals, made orthogonal by Löwdin's method, and our own script averages over energy, so counts and shares are approximate.", "A shell's centre is the mean energy of the middle 80% of its filled states, over all its element's atoms, and its marks are the means around their 10% and 90% points. Its count includes its share of the bonds, so a formally empty shell has one too.", "In our tests against measurement (in arXiv:1505.05245 and arXiv:2007.11150), r²SCAN put the d states of Zn and Cd 1.6 to 3.2 eV too high.", "Energies are from the Fermi level, and states are counted down to −17 eV. A shell may have gaps between its marks, so its centre is a mean and needn't be a level. Weight in a distant band can pull a mark far out, and the centre too.", "Densities of states are of both spins, and are converged to about 5%, except beside narrow peaks and in dips. Those at the Fermi level are averaged over about 0.1 eV, so beside a steep edge they take in its tail.", "The empty d shell of Ba is projected on for the shares, and not for the counts.", "The d shell of Ba is wide enough to take in part of the neighbours' states, so its weight at the Fermi level can be too high.", "These states are calculated without spin–orbit coupling, which would split Ba 5p."], "caution": "Some of these results are doubtful; see the notes after them.", "structure": {"cell": {"a": 9.52, "b": 7.549, "c": 5.049, "beta": 121.59}, "sites": [["Ba", "4e", 0, 0.1859, 0.25], ["Zn", "8f", 0.1665, 0.4046, 0.9159]], "relaxed_in": "r²SCAN", "starting_structure": "a calculated one from the Materials Project"}, "values": {"filled_shells": {"Ba 5p": {"electrons_per_atom": 6.0, "centre_eV": -14.0, "lower_mark_eV": -14.3, "upper_mark_eV": -13.7}, "Zn 3d": {"electrons_per_atom": 10.0, "centre_eV": -7.28, "lower_mark_eV": -7.5, "upper_mark_eV": -7.0}}, "states_at_the_fermi_level_per_eV_per_atom": 0.54, "mean_states_per_eV_per_atom_in_ranges_from_the_fermi_level": {"−1.5 to 0 eV": 0.5, "−0.3 to 0 eV": 0.51, "0 to 0.3 eV": 0.69, "0 to 1.5 eV": 0.45}, "shares_at_the_fermi_level_percent": {"Ba 5d": 55, "Zn 3d": 1, "the rest": 45}, "states_at_the_fermi_level_per_eV_per_atom_of_its_element": {"Ba 5d": 0.88, "Zn 3d": 0.005}}, "ground_state": {"method": "r²SCAN", "program": "our DFT code", "energy_above_hull_meV_per_atom": 25, "magnetic_order": "none"}, "notes_on_the_results": {"notes": ["Within 1.5 eV of the Fermi level the density of states, per eV and atom and averaged over about 0.1 eV, is highest (0.81) at +0.35 eV. It stays above half of that from −0.97 to +0.78 eV. Within 1.5 eV of the Fermi level it is lowest (0.16) at +1.30 eV.", "The rest of the states lies in shells that aren't named, such as most elements' outer s, or in no orbital, as between the atoms. At the Fermi level it is so large that the named shells are a poor description. Most metals' empty p shells aren't projected on, so their neighbours' counts and shares take in part of that weight.", "The remaining notes are on the crystal's structure and ground state.", "The crystal's structure is within 0.1 Å of space group Imma."]}, "run_times": {"this_property": ["Our DFT code, r²SCAN single point with density of states, 2 runs (6 atoms, 392 k-points, 2,160-point k-mesh for the density of states): 16 s each on 16 vCPUs (AMD EPYC).", "Of these, the runs added for the analysis of the shells used 4.3 vCPU-minutes.", "Of these, the runs added for the analysis of the Fermi level used 4.3 vCPU-minutes."]}}